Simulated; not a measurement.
{"formula": "Pd3ZnIn2", "space_group": "P4/mmm", "property": "relaxed structure and formation energy", "method": {"name": "r²SCAN", "program": "dft", "known_error": "On alloys and other crystals with few anions or none in our tests, it missed measured formation enthalpies by 0.05 eV per atom and volumes by 1.5% on average. Its competing phases and elements may have used any of our builds. Put on one zero, their energies agreed within 0.13 meV per atom in nine of ten, but about one magnetic run in fifty ended in another state."}, "notes": ["A learned potential took the relaxation's first steps, and DFT finished it. No distortion of lower symmetry was looked for, except any that an order of spins or orbitals brings, so the crystal may be unstable against one.", "The hull is built from a list of measured and predicted phases of these elements, in the same method. Most of those were relaxed by a learned potential and then loosely by DFT, which in a few left the potential's cell as it was.", "In our tests the cohesive energies of 22 transition metals missed by 0.4 eV per atom on average, and a compound carries its elements' errors in proportion.", "The states at the Fermi level are averaged over about 0.1 eV.", "A label such as Pd1 counts that element's sites, in the structure's order.", "The formation energy is relative to fcc Pd (ferromagnetic in r²SCAN, unlike the real metal; the moments lower that metal by about 10 meV per Pd atom), hcp Zn and tetragonal In.", "Our list of phases has no other structure of this formula, so none was compared."], "structure": {"cell": {"a": 3.188, "c": 9.605}, "sites": [["Pd", "1a", 0, 0, 0], ["Pd", "2g", 0, 0, 0.3495], ["Zn", "1d", 0.5, 0.5, 0.5], ["In", "2h", 0.5, 0.5, 0.176]], "relaxed_in": "r²SCAN", "before_relaxation": {"source": "a calculated one from the Alexandria database", "space_group": "P4/mmm", "cell": {"a": 3.212, "c": 9.763}, "sites": [["Pd", "1a", 0, 0, 0], ["Pd", "2g", 0, 0, 0.3497], ["Zn", "1d", 0.5, 0.5, 0.5], ["In", "2h", 0.5, 0.5, 0.1763]]}}, "values": {"formation_energy_eV_per_atom": -0.555, "energy_above_hull_meV_per_atom": 25, "cohesive_energy_eV_per_atom": 3.65, "band_gap_eV": 0.0, "states_at_fermi_level_per_eV_per_atom": 0.33, "unenhanced_sommerfeld_coefficient_mJ_per_K2_per_mol_of_atoms": 0.77, "density_g_per_cm3": 10.45, "volume_Å3_per_atom": 16.27, "magnetic_order": "none", "dimensions_of_bonding": 3, "is_polar": false, "nearest_neighbours_Å": {"Pd–Zn": 2.68, "Pd–In": 2.8}, "neighbours": {"Pd1": "8 In at 2.82 Å and 4 Pd at 3.19 Å", "Pd2": "4 Zn at 2.68 Å, 4 In at 2.80 Å and 5 Pd (1 at 2.89 and 4 at 3.19 Å)", "Zn": "8 Pd at 2.68 Å and 2 In at 3.11 Å", "In": "8 Pd (4 at 2.80 and 4 at 2.82 Å), 1 Zn at 3.11 Å and 4 In at 3.19 Å"}, "shortest_distances_of_other_pairs_Å": {"Zn–Zn": 3.19}, "lowest_mixture_of_other_formulas": [{"formula": "Pd13In9", "space_group": "P-3m1", "share_of_atoms": 0.349, "formation_energy_eV_per_atom": -0.588, "structure_is_by_analogy": true}, {"formula": "PdZn", "space_group": "P4/mmm", "share_of_atoms": 0.333, "formation_energy_eV_per_atom": -0.596, "structure_is_from": "the Materials Project"}, {"formula": "Pd2In3", "space_group": "P-3m1", "share_of_atoms": 0.318, "formation_energy_eV_per_atom": -0.556, "structure_is_from": "the Materials Project"}], "energy_above_that_mixture_meV_per_atom": 25}, "notes_on_the_results": {"notes": ["The relaxed crystal is itself among the listed phases, one from Alexandria.", "No lower state came from starting with parallel spins."]}, "run_times": {"relaxation_and_ground_state": ["The learned potential PET-MAD, first guess at the structure, which DFT may not use (6 atoms): 18 s on 4 vCPUs (AMD EPYC).", "r²SCAN single point, 5 runs (6 atoms): from 5 s (324 k-points, light settings) to 10 s (324 k-points, spin-polarised, light settings) on 4 vCPUs (AMD EPYC), summing to 42 s.", "r²SCAN relaxation (6 atoms, 392 k-points, 13 steps): 25 s on 4 vCPUs (AMD EPYC).", "r²SCAN relaxation (6 atoms, 968 k-points, 5 steps): 10 s on 16 vCPUs (AMD EPYC).", "r²SCAN single point with band energies (6 atoms, 432 k-points, bands at 234 k-points): 20 s on 4 vCPUs (AMD EPYC).", "Together these used 9.7 vCPU-minutes."]}}